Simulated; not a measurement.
{"formula": "BiSb3Te3S3", "space_group": "Cm", "property": "dielectric response", "method": {"name": "r²SCAN perturbation theory for the field, and r²SCAN+rVV10 finite displacements for the vibrations, at 0 K", "program": "dft", "known_error": "In our tests of r²SCAN on salts of Pb or Bi, without spin–orbit coupling, the electronic permittivity was typically 26% too low where it was over 10 (6 crystals)."}, "notes": ["r²SCAN can greatly overstate the polar distortion of a salt of Pb or Bi, and the frequencies and the static permittivity may then be well off.", "The indices and the reflectance, at normal incidence, hold well below the gap and above the vibrations, and the polarisability is by Clausius and Mossotti's relation. A single permittivity is a mean over directions, and the single index and the reflectance follow from the mean electronic permittivity. The principal indices are listed lowest first, and the birefringence is their spread.", "Tensors have x along a and y in the plane of a and b, and a Born tensor is that of the atom at its site's listed position, with a row for each direction of the field. An element's sites are numbered in the structure's order.", "The listed frequencies are harmonic, at Γ and transverse, with each degenerate set given once, and a negative one is imaginary. Stability away from Γ wasn't calculated.", "The remaining notes are on the crystal's structure and ground state.", "The ground state's two gaps alone don't show whether spin–orbit coupling has inverted the bands.", "Without spin–orbit coupling, the gap in r²SCAN+rVV10 of a compound of Pb, Bi or Po can be far wider than the real one, as it is in PbTe and Bi₂Te₃.", "With spin–orbit coupling a gap in r²SCAN+rVV10 is usually too narrow, unless the bands are inverted, so it needn't be nearer the real one than the gap without."], "caution": "Some of these results are doubtful; see the notes after them.", "structure": {"cell": {"a": 20.288, "b": 4.116, "c": 7.189, "beta": 97.54}, "sites": [["Bi", "2a", 0, 0, 0], ["Sb", "2a", 0.1739, 0, 0.3884], ["Sb", "2a", 0.4909, 0, 0.5049], ["Sb", "2a", 0.6637, 0, 0.9106], ["Te", "2a", 0.4063, 0, 0.7968], ["Te", "2a", 0.757, 0, 0.5866], ["Te", "2a", 0.9064, 0, 0.3058], ["S", "2a", 0.0842, 0, 0.715], ["S", "2a", 0.2341, 0, 0.0977], ["S", "2a", 0.5848, 0, 0.1845]], "relaxed_in": "r²SCAN+rVV10", "starting_structure": "a calculated one, made by putting other elements into a structure from the Materials Project or the Crystallography Open Database and relaxing it with the learned potential PET-OMat"}, "values": {"static_permittivity": null, "electronic_permittivity": 18.4, "ionic_permittivity": null, "refractive_index": 4.29, "principal_refractive_indices": [3.566, 4.525, 4.703], "birefringence": 1.137, "reflectance_below_the_gap": 0.387, "electronic_polarisability_Å3_per_formula_unit": 60.6, "static_permittivity_tensor": null, "electronic_permittivity_tensor": [[12.8, 0, -0.7], [0, 22.1, 0], [-0.7, 0, 20.4]], "born_charges_e": [{"site": "Bi", "mean": 5.27, "tensor": [[3.37, 0, -0.1], [0, 6.59, 0], [-0.73, 0, 5.83]]}, {"site": "Sb1", "mean": 4.77, "tensor": [[1.62, 0, 0.15], [0, 5.96, 0], [0.15, 0, 6.74]]}, {"site": "Sb2", "mean": 4.18, "tensor": [[1.82, 0, -0.45], [0, 5.48, 0], [0.09, 0, 5.23]]}, {"site": "Sb3", "mean": 5.95, "tensor": [[2.9, 0, -1.17], [0, 8.09, 0], [-1.57, 0, 6.87]]}, {"site": "Te1", "mean": -2.2, "tensor": [[-0.92, 0, 0.04], [0, -2.87, 0], [0.37, 0, -2.82]]}, {"site": "Te2", "mean": -2.65, "tensor": [[-0.82, 0, 0.53], [0, -3.46, 0], [0.44, 0, -3.65]]}, {"site": "Te3", "mean": -2.17, "tensor": [[-0.36, 0, 0.29], [0, -3.22, 0], [0.06, 0, -2.93]]}, {"site": "S1", "mean": -4.48, "tensor": [[-2.74, 0, 0.36], [0, -5.74, 0], [0.25, 0, -4.98]]}, {"site": "S2", "mean": -3.49, "tensor": [[-1.09, 0, 0.11], [0, -4.93, 0], [0.44, 0, -4.46]]}, {"site": "S3", "mean": -5.17, "tensor": [[-3.78, 0, 0.25], [0, -5.9, 0], [0.49, 0, -5.84]]}], "infrared_active_frequencies_cm-1": [-48, 40, 42, 43, 54, 55, 65, 76, 81, 83, 98, 98, 110, 118, 121, 128, 137, 160, 162, 174, 181, 183, 194, 195, 218, 224, 258], "permittivity_that_each_adds": null, "other_optical_frequencies_cm-1": [], "highest_polar_longitudinal_frequency_cm-1": 266}, "ground_state": {"method": "r²SCAN+rVV10", "program": "dft", "energy_above_hull_meV_per_atom": 31, "magnetic_order": "none"}, "notes_on_the_results": {"notes": ["Light that passes straight through the layers has indices of 4.523 and 4.703, which differ by 0.180. The least direct gap is only 0.33 eV in r²SCAN+rVV10, whose gaps are usually too narrow, and spin–orbit coupling is left out, so the electronic permittivity and the figures that follow from it may be far off.", "The static permittivity is too unsure to count as a result. A vibration at Γ is imaginary, at 48i cm⁻¹, so in r²SCAN+rVV10 the crystal would distort, unless zero-point motion or heat holds it. The ions' response holds only at a minimum. Moving the atoms along the vibration at 48i cm⁻¹ would lower the space group to P1. From the electrons and the real vibrations alone, the static permittivity would be 67.7 along b, and from 16.5 to 86.8 in the plane of a and c, with a mean of 57.0. That leaves out a polar vibration that came out imaginary or at zero, so a real crystal's value may be far higher for a field along that vibration's dipole.", "The lowest optical vibration's kinetic energy is 70% Sb and 24% S, and the highest one's 83% S and 16% Sb.", "By site, the lowest vibration's kinetic energy is 67% Sb3 and 15% S1.", "Spin–orbit coupling more than halves the gap in r²SCAN+rVV10, so these values, which leave it out, may be far off.", "The remaining notes are on the crystal's structure and ground state.", "The crystal's relaxation moved far from the starting structure."]}, "run_times": {"this_property": ["r²SCAN+rVV10 finite-difference Γ-point phonons with their ground state (10 atoms, 144 k-points): 3.7 min on 16 vCPUs (AMD EPYC).", "r²SCAN DFPT permittivity and Born charges with their ground state (10 atoms, 144 k-points, further k-points of its own for the field's response): 2.1 min on 16 vCPUs (AMD EPYC).", "Together these used 93 vCPU-minutes."]}}